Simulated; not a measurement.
{"formula": "C26H34Br2N2", "space_group": "P-1", "property": "spin–orbit splittings at the band edges", "method": {"name": "r²SCAN with spin–orbit coupling", "program": "dft", "known_error": "In our tests on 11 semiconductors with no atom heavier than tellurium, r²SCAN's split-off energies were typically 5% under the measured ones (in Carrier and Wei, arXiv:cond-mat/0403409), while its gaps are usually too narrow, and its spin splittings have had only one test against measurement (Sakano et al., arXiv:1205.3005)."}, "notes": ["The bands, and so the gap, were made self-consistent with spin–orbit coupling, with no atom moved.", "The crystal has an inversion, which with time reversal keeps every level twofold, so no band's spins are split.", "Coordinates of k are in the reciprocal axes of the conventional cell.", "The remaining notes are on the crystal's structure and ground state.", "In a crystal of molecules, the gap in r²SCAN+rVV10 was typically 35 to 45% narrower than by G₀W₀ in our tests."], "structure": {"cell": {"a": 5.827, "b": 9.838, "c": 10.09, "alpha": 92.92, "beta": 92.54, "gamma": 95.75}, "sites": [["C", "2i", 0.0051, 0.4553, 0.4353], ["C", "2i", 0.0292, 0.547, 0.2069], ["C", "2i", 0.0569, 0.9305, 0.8229], ["C", "2i", 0.0829, 0.957, 0.2249], ["C", "2i", 0.0911, 0.8267, 0.7098], ["C", "2i", 0.1339, 0.533, 0.3315], ["C", "2i", 0.1403, 0.2353, 0.356], ["C", "2i", 0.1489, 0.6136, 0.1086], ["C", "2i", 0.2785, 0.1223, 0.4048], ["C", "2i", 0.3126, 0.0166, 0.2932], ["C", "2i", 0.3614, 0.5903, 0.3576], ["C", "2i", 0.3766, 0.6652, 0.1364], ["C", "2i", 0.4839, 0.6567, 0.2607], ["H", "2i", 0.0179, 0.1034, 0.7049], ["H", "2i", 0.0343, 0.1223, 0.0984], ["H", "2i", 0.0652, 0.6251, 0.0126], ["H", "2i", 0.1124, 0.8865, 0.1417], ["H", "2i", 0.1489, 0.4951, 0.8145], ["H", "2i", 0.1743, 0.5705, 0.604], ["H", "2i", 0.1908, 0.7467, 0.7467], ["H", "2i", 0.0336, 0.2865, 0.5392], ["H", "2i", 0.1928, 0.8773, 0.6337], ["H", "2i", 0.1853, 0.0716, 0.4842], ["H", "2i", 0.2235, 0.9744, 0.8683], ["H", "2i", 0.2396, 0.2894, 0.281], ["H", "2i", 0.3397, 0.2996, 0.7175], ["H", "2i", 0.4075, 0.9352, 0.3315], ["H", "2i", 0.4207, 0.0658, 0.2193], ["H", "2i", 0.4446, 0.1681, 0.4497], ["H", "2i", 0.4491, 0.5842, 0.4538], ["N", "2i", 0.1213, 0.3349, 0.4671], ["Br", "2i", 0.454, 0.2498, 0.9994]], "relaxed_in": "r²SCAN+rVV10", "starting_structure": "a measured one from the Crystallography Open Database"}, "values": {"r²SCAN_gap_without_the_coupling_eV": 3.69, "r²SCAN_gap_with_the_coupling_eV": 3.69, "valence_top_at": "near k = (−0.27, 0.08, 0.4)", "conduction_bottom_at": "near k = (0.51, −0.11, 0.01)", "valence_spin_splitting_meV": 0, "valence_spin_splitting_coefficient_α_eV_Å": 0, "conduction_spin_splitting_meV": 0, "conduction_spin_splitting_coefficient_α_eV_Å": 0}, "ground_state": {"method": "r²SCAN+rVV10", "program": "dft", "energy_above_hull_meV_per_atom": 160, "magnetic_order": "none"}, "notes_on_the_results": {"notes": ["Without the coupling, neither edge is a threefold level that lies clear of the other bands, so no split-off energy is given.", "The remaining notes are on the crystal's structure and ground state.", "Its volume ends 5% smaller than in the measured structure from which it began. The calculation leaves out thermal and zero-point expansion."]}, "run_times": {"this_property": ["r²SCAN single point, 2 runs (64 atoms): 7 s (16 k-points) and 37 s (80 k-points) on 16 vCPUs (Intel Xeon).", "r²SCAN single point with band energies, 2 runs (64 atoms, 16 k-points): 23 s (bands at 38 k-points) and 44 s (bands at 76 k-points) on 16 vCPUs (Intel Xeon).", "r²SCAN+SOC single point with band energies (64 atoms, 16 k-points, with a search for the band edges over many further k-points): 87 s on 16 vCPUs (Intel Xeon).", "Together these used 53 vCPU-minutes."]}}